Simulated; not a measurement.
{"material": "ScFeB4", "space_group": "Pbam (55)", "method": "Plane-wave PAW DFT in our DFT code, on a perfect, fully ordered crystal, which may really be disordered, or stable only at another pressure or temperature. The main method, r²SCAN, relaxed it at 0 K within its space group, and searched its primitive cell for a lower electronic or magnetic state. Its Fermi surface is in r²SCAN, PBEsol, LAK (the meta-GGA of Lebeda, Aschebrock and Kümmel) and HSE06, all from that structure and any moments, with no further search. Spin–orbit coupling is left out unless it's named. The interpolated bands were cut into sheets at a row of energies, for a thermal mean at 295 K, and Chambers's formula was summed over the electrons' semiclassical orbits on them, without magnetic breakdown. Except in any section on phonons, the scattering isn't calculated. Every state is assumed to have either the same mean free path λ or the same relaxation time, whose size then cancels from the weak-field Hall coefficient.", "definitions": "The Hall tensor R is that of E = (R B) × J, and is negative for electrons. Its mean is a third of its trace. The Hall density is 1/|eR|, from that mean, and counts the carriers only for a single round pocket. ρλ is the resistivity times an equal path, and its mean is that of the mean conductivity. The Hall mobility is the size of the mean R over the mean resistivity, so in an anisotropic metal it mixes directions. It's left out where the anisotropy is extreme, or puts it above the mobility for every choice of axes. The ballistic conductance is per area of the named plane. x lies along a, y in the plane of a and b, and z at right angles to both.", "tests": "Our tests, as shares of a Hall tensor's largest component (or of 0.5e-10 m³/C, if that is more), for assumed scattering: in the main method, finer meshes and sheets moved about 4,000 metals' tensors at 0 K by a median 0.3%, about one in 100 by over 10%, and the worst by 56%. Our own sum over the triangles stands in for the orbits where the usual sheets failed, where ρλ differs over tenfold between directions, or where the tensors at 0 and 295 K lie very far apart. In PBEsol, VASP with BoltzTraP2 repeated 131 cells of up to 8 atoms within a median 2.5% for equal paths and 5% for equal times, though a tenth were over about 20% off, and the worst 73%. The finer settings moved the mean transverse magnetoresistance at 100 T nm by a median 0.3% of itself and up to 20%, where it's over 0.001%. HSE06's k-mesh is twice as coarse as the others', and neither it nor the phonons' meshes were tested.", "lab_check": "Our Hall coefficients missed their lab check, which was fixed beforehand for equal paths. In 15 nonmagnetic compounds at room temperature, two of them silicides and none an aluminide, the main method's differed from the measured ones by a median 59%, with one sign wrong, and 5 of 14 elements' signs were wrong too. For equal times the compounds' differed by 57%, with no sign wrong. With the phonons' own scattering they differed by 39%, with no sign wrong, in the 14 that gave a value. Most of the measurements are of films or were read off figures, and three doubtful ones were left out. Other studies of three of our worst misses, which we looked for only afterwards, differ from those used by up to tenfold and lie nearer to ours, so these figures may overstate our errors up to twofold.", "series": ["Crystals in Pbam with 4+4+4+4 B, 4 Sc and 4 X in the primitive cell: Hall coefficients"], "doubts": ["Some of these results are doubtful; see the notes after them."], "with_the_phonons'_scattering": "Its phonons weren't calculated, so its stability is unchecked too.", "Hall_coefficient_at_295_K_for_assumed_scattering_1e-10_m3_C": {"r²SCAN": {"equal_mean_free_paths": {"field along a": -3.21, "field along b": -0.519, "field along c": -5.77, "mean": -3.17}, "equal_relaxation_times": {"field along a": -2.3, "field along b": 0.474, "field along c": -11.0, "mean": -4.26}}, "PBEsol": {"equal_mean_free_paths": {"field along a": -3.87, "field along b": -1.29, "field along c": -4.86, "mean": -3.34}, "equal_relaxation_times": {"field along a": -2.71, "field along b": -0.542, "field along c": -10.4, "mean": -4.56}}, "LAK": {"equal_mean_free_paths": {"field along a": -2.75, "field along b": -2.14, "field along c": -7.22, "mean": -4.04}, "equal_relaxation_times": {"field along a": -1.75, "field along b": 0.023, "field along c": -14.3, "mean": -5.35}}, "HSE06": {"equal_mean_free_paths": {"field along a": 3.85, "field along b": -7.15, "field along c": -31.6, "mean": -11.6}, "equal_relaxation_times": {"field along a": -21.7, "field along b": -18.7, "field along c": -104.0, "mean": -48.2}}}, "its_mean_for_equal_paths": {"sign": "All 4 methods with a value have it negative, though they share that assumption.", "range_across_methods_1e-10_m3_C": 8.43, "as_percent_of_their_mean_size": 150.0}, "from_that_mean": {"r²SCAN": {"sign": "as of electrons", "Hall_density_1e22_per_cm3": 1.97, "Hall_density_per_atom": 0.169, "Hall_mobility_for_each_nm_of_path_cm2_V_s": 1.31}, "PBEsol": {"sign": "as of electrons", "Hall_density_1e22_per_cm3": 1.87, "Hall_density_per_atom": 0.16, "Hall_mobility_for_each_nm_of_path_cm2_V_s": 1.57}, "LAK": {"sign": "as of electrons", "Hall_density_1e22_per_cm3": 1.55, "Hall_density_per_atom": 0.132, "Hall_mobility_for_each_nm_of_path_cm2_V_s": 1.51}, "HSE06": {"sign": "as of electrons", "Hall_density_1e22_per_cm3": 0.537, "Hall_density_per_atom": 0.0459, "Hall_mobility_for_each_nm_of_path_cm2_V_s": 1.53}}, "by_band_in_r²SCAN_for_equal_paths": {"about": "The bands near the Fermi level, upwards in energy, but for those with next to no part. Two that a screw axis sticks together on a face of the zone count as one.", "bands": [{"percent_of_the_conductivity": 0.0, "part_of_the_mean_Hall_coefficient_1e-10_m3_C": 0.01}, {"percent_of_the_conductivity": 43.5, "part_of_the_mean_Hall_coefficient_1e-10_m3_C": 4.3}, {"percent_of_the_conductivity": 56.5, "part_of_the_mean_Hall_coefficient_1e-10_m3_C": -7.47}]}, "magnetoresistance": {"about": "The rise of the resistivity in a field, in % and to no finer than 0.001, for equal paths. It depends only on the field times the path. A mean is over fields and currents along x, y and z. These values have no lab check.", "transverse_mean": {"r²SCAN": {"100 T nm": 1.1, "1000 T nm": 32.0}, "PBEsol": {"100 T nm": 1.5, "1000 T nm": 34.0}, "LAK": {"100 T nm": 1.1, "1000 T nm": 34.0}, "HSE06": {"100 T nm": 0.96, "1000 T nm": 50.0}}, "longitudinal_mean": {"r²SCAN": {"100 T nm": 0.35, "1000 T nm": 7.0}, "PBEsol": {"100 T nm": 0.66, "1000 T nm": 9.4}, "LAK": {"100 T nm": 0.33, "1000 T nm": 7.2}, "HSE06": {"100 T nm": 0.1, "1000 T nm": 2.1}}, "in_r²SCAN_at_100_T_nm": {"field along x": {"current along x": 0.31, "current along y": 0.82, "current along z": 0.78}, "field along y": {"current along x": 1.2, "current along y": 0.39, "current along z": 1.0}, "field along z": {"current along x": 1.1, "current along y": 1.7, "current along z": 0.36}}}, "Fermi_surface": {"r²SCAN": {"rho_lambda_1e-16_ohm_m2": {"along a": 24.1, "along b": 22.2, "along c": 27.0, "mean": 24.2}, "mean_speed_1e5_m_s": 3.53, "ballistic_conductance_1e15_S_m2": {"(001)": 0.286, "(100)": 0.307, "(010)": 0.328, "(110)": 0.311, "(101)": 0.297, "(011)": 0.29, "(111)": 0.299}}, "PBEsol": {"rho_lambda_1e-16_ohm_m2": {"along a": 22.1, "along b": 20.2, "along c": 21.4, "mean": 21.2}, "mean_speed_1e5_m_s": 3.26, "ballistic_conductance_1e15_S_m2": {"(001)": 0.347, "(100)": 0.34, "(010)": 0.369, "(110)": 0.342, "(101)": 0.35, "(011)": 0.348, "(111)": 0.352}}, "LAK": {"rho_lambda_1e-16_ohm_m2": {"along a": 26.6, "along b": 23.8, "along c": 30.5, "mean": 26.7}, "mean_speed_1e5_m_s": 3.55, "ballistic_conductance_1e15_S_m2": {"(001)": 0.259, "(100)": 0.277, "(010)": 0.299, "(110)": 0.285, "(101)": 0.266, "(011)": 0.262, "(111)": 0.269}}, "HSE06": {"rho_lambda_1e-16_ohm_m2": {"along a": 71.2, "along b": 61.7, "along c": 108.0, "mean": 75.9}, "mean_speed_1e5_m_s": 3.89, "ballistic_conductance_1e15_S_m2": {"(001)": 0.0737, "(100)": 0.0973, "(010)": 0.108, "(110)": 0.105, "(101)": 0.0868, "(011)": 0.079, "(111)": 0.0891}}}, "at_0_K": {"Hall_coefficient_1e-10_m3_C": {"r²SCAN": {"equal_mean_free_paths": {"field along a": -3.21, "field along b": -0.536, "field along c": -5.14, "mean": -2.96}, "equal_relaxation_times": {"field along a": -2.39, "field along b": 0.518, "field along c": -10.9, "mean": -4.26}}, "HSE06": {"equal_mean_free_paths": {"field along a": 5.23, "field along b": -4.71, "field along c": -34.7, "mean": -11.4}, "equal_relaxation_times": {"field along a": -23.3, "field along b": -19.0, "field along c": -109.0, "mean": -50.4}}}, "largest_change_of_a_component_with_finer_meshes_and_sheets_in_r²SCAN": {"equal_mean_free_paths": {"1e-10_m3_C": 0.007, "percent_of_the_largest_component": 0.1}, "equal_relaxation_times": {"1e-10_m3_C": 0.011, "percent_of_the_largest_component": 0.1}}}, "copper_calculated_likewise": {"Hall_coefficient_at_295_K_1e-10_m3_C": {"with_the_phonons'_scattering": {"r²SCAN": -0.399, "PBEsol": -0.389, "RPBE": -0.477}, "equal_mean_free_paths": {"r²SCAN": -0.357, "PBEsol": -0.358, "LAK": -0.35, "HSE06": -0.375}, "equal_relaxation_times": {"r²SCAN": -0.452, "PBEsol": -0.453, "LAK": -0.444, "HSE06": -0.472}}, "transverse_magnetoresistance_at_100_T_nm_percent": {"r²SCAN": 0.027, "PBEsol": 0.027, "LAK": 0.027, "HSE06": 0.028}}, "structure_in_r²SCAN": {"conventional_cell": {"lengths_A": [5.7479, 11.0978, 3.2197], "angles_deg": [90.0, 90.0, 90.0]}, "primitive_vectors_A": [[5.7479, 0.0, 0.0], [0.0, 11.0978, 0.0], [0.0, 0.0, 3.2197]], "fractional_sites": [["Sc", 0.1285, 0.15, 0.0], ["Sc", 0.8715, 0.85, 0.0], ["Sc", 0.3715, 0.65, 0.0], ["Sc", 0.6285, 0.35, 0.0], ["Fe", 0.1343, 0.4109, 0.0], ["Fe", 0.8657, 0.5891, 0.0], ["Fe", 0.3657, 0.9109, 0.0], ["Fe", 0.6343, 0.0891, 0.0], ["B", 0.0227, 0.6932, 0.5], ["B", 0.9773, 0.3068, 0.5], ["B", 0.4773, 0.1932, 0.5], ["B", 0.5227, 0.8068, 0.5], ["B", 0.1136, 0.5477, 0.5], ["B", 0.8864, 0.4523, 0.5], ["B", 0.3864, 0.0477, 0.5], ["B", 0.6136, 0.9523, 0.5], ["B", 0.1356, 0.9689, 0.5], ["B", 0.8644, 0.0311, 0.5], ["B", 0.3644, 0.4689, 0.5], ["B", 0.6356, 0.5311, 0.5], ["B", 0.2119, 0.8148, 0.5], ["B", 0.7881, 0.1852, 0.5], ["B", 0.2881, 0.3148, 0.5], ["B", 0.7119, 0.6852, 0.5]]}, "notes_on_the_results": {"doubts": ["For a field along at least one axis, the Hall coefficient's sign depends on the scattering."]}, "run_times": ["r²SCAN relaxation of the crystal, with a search for lower electronic states, in our DFT code (24 atoms): 1,349 s on 32 vCPUs (Intel Xeon).", "r²SCAN Fermi sheets at 295 K, with their orbits in a magnetic field, in our DFT code (24 atoms): 334 s on 16 vCPUs (AMD EPYC).", "r²SCAN Fermi sheets at 0 K, with their orbits in a magnetic field, in our DFT code, 2 runs (24 atoms): 45 to 186 s each on 16 vCPUs (AMD EPYC, Intel Xeon).", "PBEsol Fermi sheets at 295 K, with their orbits in a magnetic field, in our DFT code (24 atoms): 205 s on 16 vCPUs (AMD EPYC).", "LAK Fermi sheets at 295 K, with their orbits in a magnetic field, in our DFT code (24 atoms): 193 s on 16 vCPUs (Intel Xeon).", "HSE06 Fermi sheets at 295 K, with their orbits in a magnetic field, in our DFT code (24 atoms): 152 s on 16 vCPUs (AMD EPYC).", "HSE06 Fermi sheets at 0 K, with their orbits in a magnetic field, in our DFT code (24 atoms): 130 s on 16 vCPUs (AMD EPYC)."]}